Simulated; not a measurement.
{"formula": "C15H10BrClO", "space_group": "P-1", "property": "Bader charges", "method": {"name": "r²SCAN+rVV10, with Bader's analysis of the density", "program": "our DFT code", "known_error": "In our tests on over 100 crystals, our DFT code's and VASP's mean charges of an element differed by 0.01 e in the median, and by about 0.3 e at most, in perchlorates, where our DFT code's match a calculation with all the electrons."}, "notes": ["Sites are numbered by element in the order of the structure's list, and are given only where an element's atoms differ by 0.05 e or more.", "A Bader charge is not an oxidation state: in a salt it's usually smaller, and in an alloy it also counts how the atoms share the space.", "Our own script averages the atoms' charges, and gives any maximum of the density on a bond between two like atoms of a non-metal or metalloid to those atoms.", "The remaining notes are on the crystal's structure and ground state.", "In a crystal of molecules, the gap in r²SCAN+rVV10 was typically 35 to 45% narrower than by G₀W₀ in our tests."], "values": {"mean_charges_e": {"C": 0.05, "H": 0.08, "O": -1.19, "Br": -0.09, "Cl": -0.24}, "charges_of_unlike_sites_e": {"C1": -0.02, "C2": 0.02, "C3": 0.03, "C4": 0.0, "C5": -0.02, "C6": 0.0, "C7": -0.04, "C8": -0.04, "C9": -0.04, "C10": 0.0, "C11": 0.0, "C12": -0.05, "C13": -0.12, "C14": 1.0, "C15": -0.04}, "mean_basin_volumes_Å3": {"C": 10.3, "H": 6.0, "O": 18.5, "Br": 36.6, "Cl": 30.2}}, "structure": {"cell": {"a": 5.872, "b": 7.126, "c": 14.536, "alpha": 87.69, "beta": 83.48, "gamma": 87.53}, "sites": [["C", "2i", 0.0017, 0.0576, 0.1594], ["C", "2i", 0.1027, 0.0852, 0.3418], ["C", "2i", 0.1046, 0.9825, 0.6771], ["C", "2i", 0.155, 0.9998, 0.7677], ["C", "2i", 0.2025, 0.509, 0.7551], ["C", "2i", 0.2121, 0.1286, 0.176], ["C", "2i", 0.2526, 0.4435, 0.8421], ["C", "2i", 0.2603, 0.1379, 0.268], ["C", "2i", 0.3437, 0.2342, 0.0138], ["C", "2i", 0.363, 0.6484, 0.2235], ["C", "2i", 0.365, 0.494, 0.6783], ["C", "2i", 0.3805, 0.1923, 0.1022], ["C", "2i", 0.4193, 0.5847, 0.3095], ["C", "2i", 0.4674, 0.7065, 0.0545], ["C", "2i", 0.4704, 0.3645, 0.8532], ["H", "2i", 0.0388, 0.9544, 0.911], ["H", "2i", 0.0349, 0.5721, 0.7465], ["H", "2i", 0.1401, 0.0951, 0.4126], ["H", "2i", 0.1224, 0.4562, 0.9008], ["H", "2i", 0.174, 0.2272, 0.9918], ["H", "2i", 0.1949, 0.7098, 0.2142], ["H", "2i", 0.3154, 0.0583, 0.7799], ["H", "2i", 0.3251, 0.5423, 0.6102], ["H", "2i", 0.4227, 0.1912, 0.2817], ["H", "2i", 0.448, 0.7877, 0.8793], ["O", "2i", 0.2656, 0.7166, 0.0387], ["Br", "2i", 0.1972, 0.602, 0.4151], ["Cl", "2i", 0.3061, 0.0473, 0.5864]], "relaxed_in": "r²SCAN+rVV10", "starting_structure": "a measured one from the Crystallography Open Database"}, "ground_state": {"method": "r²SCAN+rVV10", "program": "our DFT code", "energy_above_hull_meV_per_atom": 217, "magnetic_order": "none"}, "run_times": {"this_property": ["Our DFT code, r²SCAN+rVV10 single point with Bader charges (56 atoms, 72 k-points): 28 s on 16 vCPUs (AMD EPYC)."]}}